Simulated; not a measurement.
{"formula": "MgCr2O4", "space_group": "Cmcm", "property": "relaxed structure and ground state", "method": {"name": "RPBE", "program": "dft", "in_general": "The crystal is relaxed with density functional theory in a plane-wave PAW code, using RPBE, a GGA functional, with spin. DFT starts from a learned potential's guess (PET-MAD or PET-OMat) where that lies near the starting structure, and from the starting structure too where the guess goes far. A few collinear magnetic orders are tried wherever a moment survives, and the relaxation keeps the starting symmetry unless such an order lowers it. All this is at 0 K, for perfectly ordered crystals, without zero-point energy, spin–orbit coupling, a Hubbard U or long-range dispersion forces."}, "values": {"volume_Å3_per_atom": 9.79, "density_g_per_cm3": 4.66, "formation_energy_eV_per_atom": -1.977, "band_gap_eV": 1.17, "least_direct_gap_eV": 1.31, "magnetic_order": "antiferromagnetic", "net_spin_moment_μB_per_formula_unit": 0.0, "largest_atomic_spin_moment_μB": 2.32}, "structure": {"cell": {"a": 2.889, "b": 9.638, "c": 9.846}, "sites": [["Mg", "4c", 0, 0.1114, 0.25], ["Cr", "8f", 0, 0.3676, 0.0712], ["O", "4a", 0, 0, 0], ["O", "4c", 0, 0.4612, 0.25], ["O", "8f", 0, 0.2712, 0.6135]], "relaxed_in": "RPBE", "starting_structure": "a calculated one from the Materials Project", "before_relaxation": {"space_group": "Cmcm", "cell": {"a": 2.926, "b": 9.672, "c": 9.829}, "sites": [["Mg", "4c", 0, 0.1092, 0.25], ["Cr", "8f", 0, 0.3668, 0.0717], ["O", "4a", 0, 0, 0], ["O", "4c", 0, 0.4633, 0.25], ["O", "8f", 0, 0.2703, 0.6136]]}}, "notes_on_the_results": {"notes": ["Relaxed MgCr₂O₄: space group Cmcm, 14 atoms in the primitive cell, 9.79 Å³ per atom, 4.66 g/cm³", "Neighbours: Mg has 8 O (2 at 2.04, 4 at 2.27 and 2 at 2.69 Å). Cr has 6 O at 1.98 to 2.05 Å [CrO₆ octahedron, angles 83 to 97°]. O1 has 4 Cr at 2.05 Å and 2 Mg at 2.69 Å. O2 has 2 Cr at 1.98 Å and 2 Mg at 2.04 Å. O3 has 3 Cr (2 at 2.01 and 1 at 2.04 Å) and 2 Mg at 2.27 Å. The shortest Mg–Mg distance is 2.89 Å, Cr–Cr 2.89 Å and Mg–Cr 3.03 Å.", "Formation energy: −1.977 eV per atom, from hcp Mg (space group P6_3/mmc), antiferromagnetic bcc Cr (space group Im-3m) and O₂ molecules.", "Magnetism: antiferromagnetic, with no net moment. Spins are opposed in all of the Cr–Cr pairs at 2.89 Å and in all at 2.91 Å. The pairs that O bridges at over 140° are Cr–O–Cr at 4.10 Å (180°), all parallel. The moments within atomic spheres, whose radii are about 0.4 of each atom's shortest bond and so grow with it, are Cr ±2.32 μB.", "This is the lowest state found from 14 collinear starts. On the structure relaxed from parallel spins, rougher runs with fewer k-points give the states these energies in meV per Cr, by the share of Cr–Cr pairs that are opposed: this order (all at 2.93 Å, all at 2.95 Å, none at 3.50 Å and none at 4.16 Å), −74; all at 2.93 Å, none at 2.95 Å, none at 3.50 Å and all at 4.16 Å, −72; all at 2.93 Å, all at 2.95 Å, all at 3.50 Å and none at 4.16 Å, −69; all at 2.93 Å, none at 2.95 Å, all at 3.50 Å and all at 4.16 Å, −67; parallel, 0. With each relaxed and with the full k-points, this state lies 91 meV per Cr below parallel spins. The list leaves out further states, from −46 up.", "This order strains the crystal by up to 0.3% and shifts atoms by up to 0.02 Å, which is averaged out in the structure above.", "Band gap (RPBE): 1.17 eV, indirect. The least direct gap is 1.31 eV. That is in the zone of the magnetic cell, which is twice as large as the crystal's primitive cell and folds its bands."]}, "run_times": {"this_calculation": ["RPBE single point, 19 runs: from 4 s (14 atoms, 80 k-points, light settings) to 30 s (14 atoms, 320 k-points, spin-polarised) on 4 vCPUs, summing to 3.1 min.", "RPBE single point, 3 runs (28 atoms, spin-polarised): from 13 s (140 k-points) to 17 s (160 k-points) on 16 vCPUs (AMD EPYC), summing to 44 s.", "RPBE relaxation, 4 runs (spin-polarised, 6 steps): from 7 s (28 atoms, 40 k-points) to 17 s (14 atoms, 180 k-points) on 16 vCPUs (AMD EPYC), summing to 49 s.", "RPBE single point with band energies, 3 runs (28 atoms, 160 k-points, spin-polarised): from 13 s (bands at 37 k-points) to 21 s (bands at 94 k-points) on 16 vCPUs (AMD EPYC), summing to 49 s.", "Together these used 50 vCPU-minutes."]}}